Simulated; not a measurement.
{"material": "GaAs₀.₈₁₂₅P₀.₁₈₇₅/MgS on Ge(110)", "family": "junctions between semiconductors of different families", "design": {"substrate": "Ge", "face": "110", "first": "GaAs0.8125P0.1875", "second": "MgS"}, "junction": "GaAs₀.₈₁₂₅P₀.₁₈₇₅/MgS on Ge(110)", "substrate": "Ge", "face": "110", "method": "VASP. Each layer is strained to the substrate's lattice and relaxed in r²SCAN+rVV10. Its band edges are HSE06's, plus the shift that spin–orbit coupling gives the valence edge in r²SCAN. A superlattice of the two, relaxed in r²SCAN, lines them up. An alloy's conduction edge is the centre of its lowest unfolded valley. Its valence edge comes from the centre of its cell's three top levels, split again by the standard three-band formula, with its parents' calculated splitting under this strain and the cell's own strength of spin–orbit coupling.", "check_against_measurements": {"summary": "Against 14 measured junctions between families, the barrier for holes missed by 0.38 eV on average and by up to 0.75. Ten have germanium or its tin alloy as one side, six of them from one laboratory, and all ten steps came out too large in size. Only two join a III–V to a II–VI, and both came out about 0.2 eV too small. The other two, with silicon and copper chloride, came out 0.6 eV too small, and silicon-rich layers were left out of these rules after that was seen. Ten were measured on (001), where the offset depends on the interface's make-up, and all were calculated on (110). Barriers for electrons missed by 0.34 on average, their changes were no better than predicting none, and the gaps weren't scored.", "properties": {"barrier for holes": {"bar": "missed, with values 0.38 eV off on average against a bar of 0.34, though its error in a change is 0.17 where predicting no change has 0.49", "least_change_taken_as_resolved": "0.65 eV"}}, "failed": {"barrier for electrons": "an error in a change of 0.34 eV, against a bar of 0.17 and 0.33 for predicting no change"}}, "limits": "The atoms are at rest and the interfaces abrupt. Each layer is taken as coherent and uniform, whether or not it could be grown so. This method's gaps are mostly too small, by up to about 0.3 eV in cubic III–V compounds, 0.5 in cubic II–VI ones and 0.9 in ZnO, so it can close a narrow gap that is really open. Real interfaces between families mix and dope each other, which is left out. Against the centre of the top levels in cells of 256 atoms, in r²SCAN without spin–orbit coupling, an alloy's valence edge was mostly within 0.04 eV, but up to 0.12 too low in alloys of very unlike anions, whose highest, partly localised level lay up to 0.18 above it. The small cell also mixes the valleys, so the conduction edge can lie 0.3 eV above the cell's lowest level, and is then uncertain by about 0.1.", "definition": "A barrier is the step in energy that a carrier meets in passing from the first layer into the second, as the mean of the superlattice's two interfaces. For electrons it is the second layer's conduction edge less the first's, and for holes the first layer's valence edge less the second's.", "barriers_eV": {"HSE06": {"electrons": 0.474, "holes": 2.568}, "HSE06 with spin–orbit coupling": {"electrons": 0.474, "holes": 2.62}}, "alignment_as_calculated": "of type I, with both carriers in the first layer, though its smaller barrier is near enough to zero for the method's error to change the type", "first_layer": {"material": "GaAs0.8125P0.1875", "cell": "one special quasirandom structure of 32 atoms", "unstrained_a_by_Vegards_law_A": 5.611, "mean_strain_in_plane_percent": 0.7, "strain_along_growth_axis_percent": -0.46, "mean_tensile_stress_in_plane_GPa": 1.2, "mean_bond_lengths_A": {"Ga–As": 2.45, "Ga–P": 2.385}, "band_gap_eV": {"HSE06": 1.515, "HSE06 with spin–orbit coupling": 1.44}, "HSE06_valleys_above_conduction_edge_eV": {"Γ": [0.0], "L": [0.22, 0.22, 0.34, 0.34], "Δ": [0.48, 0.48, 0.5], "X": [0.51, 0.51, 0.51]}, "splitting_of_top_two_valence_bands_from_its_parents_under_this_strain_eV": 0.053, "small_cells_own_highest_level_above_the_valence_edge_eV": 0.005, "structure_before_relaxing": {"cell_A": [[7.99, 0.0, 0.0], [0.0, 11.3, 0.0], [0.0, 0.0, 7.902]], "symbols": ["Ga", "As", "Ga", "As", "Ga", "As", "Ga", "As", "Ga", "As", "Ga", "As", "Ga", "As", "Ga", "P", "Ga", "As", "Ga", "As", "Ga", "As", "Ga", "P", "Ga", "As", "Ga", "As", "Ga", "As", "Ga", "P"], "positions_A": [[0.0, 0.0, 0.988], [0.0, 1.412, 2.963], [1.998, 2.825, 2.963], [1.998, 4.238, 0.988], [0.0, 0.0, 4.939], [0.0, 1.412, 6.914], [1.998, 2.825, 6.914], [1.998, 4.238, 4.939], [0.0, 5.65, 0.988], [0.0, 7.062, 2.963], [1.998, 8.475, 2.963], [1.998, 9.888, 0.988], [0.0, 5.65, 4.939], [0.0, 7.062, 6.914], [1.998, 8.475, 6.914], [1.998, 9.888, 4.939], [3.995, 0.0, 0.988], [3.995, 1.412, 2.963], [5.993, 2.825, 2.963], [5.993, 4.238, 0.988], [3.995, 0.0, 4.939], [3.995, 1.412, 6.914], [5.993, 2.825, 6.914], [5.993, 4.238, 4.939], [3.995, 5.65, 0.988], [3.995, 7.062, 2.963], [5.993, 8.475, 2.963], [5.993, 9.888, 0.988], [3.995, 5.65, 4.939], [3.995, 7.062, 6.914], [5.993, 8.475, 6.914], [5.993, 9.888, 4.939]]}, "structure_after_relaxing": {"cell_A": [[7.99, 0.0, 0.0], [0.0, 11.3, 0.0], [0.0, 0.0, 7.899]], "symbols": ["Ga", "As", "Ga", "As", "Ga", "As", "Ga", "As", "Ga", "As", "Ga", "As", "Ga", "As", "Ga", "P", "Ga", "As", "Ga", "As", "Ga", "As", "Ga", "P", "Ga", "As", "Ga", "As", "Ga", "As", "Ga", "P"], "positions_A": [[-0.007, 0.008, 0.987], [-0.008, 1.405, 2.986], [1.998, 2.807, 2.974], [1.998, 4.24, 0.987], [-0.001, -0.078, 4.937], [-0.008, 1.405, 6.887], [1.998, 2.807, 6.899], [1.998, 4.246, 4.937], [-0.001, 5.668, 0.987], [-0.007, 7.079, 2.984], [1.998, 8.497, 3.016], [1.998, 9.891, 0.987], [-0.047, 5.612, 4.937], [-0.007, 7.079, 6.889], [1.998, 8.497, 6.857], [1.998, 9.891, 4.937], [4.002, 0.008, 0.987], [4.004, 1.405, 2.986], [5.993, 2.845, 3.013], [5.993, 4.242, 0.987], [3.996, -0.078, 4.937], [4.004, 1.405, 6.887], [5.993, 2.845, 6.86], [5.993, 4.241, 4.937], [3.996, 5.668, 0.987], [4.002, 7.079, 2.984], [5.993, 8.506, 3.007], [5.993, 9.892, 0.987], [4.042, 5.612, 4.937], [4.002, 7.079, 6.889], [5.993, 8.506, 6.866], [5.993, 9.89, 4.937]]}}, "second_layer": {"material": "MgS", "cell": "four atoms", "unstrained_a_by_Vegards_law_A": 5.647, "mean_strain_in_plane_percent": 0.05, "strain_along_growth_axis_percent": -0.14, "mean_tensile_stress_in_plane_GPa": -0.1, "mean_bond_lengths_A": {"Mg–S": 2.445}, "band_gap_eV": {"HSE06": 4.556, "HSE06 with spin–orbit coupling": 4.534}, "HSE06_valleys_above_conduction_edge_eV": {"Γ": [0.0], "X": [0.29, 0.29, 0.29], "Δ": [0.49, 0.49, 0.49], "L": [1.71, 1.71, 1.72, 1.72]}, "r2SCAN_splitting_of_top_two_valence_bands_eV": 0.008, "structure_before_relaxing": {"cell_A": [[3.995, 0.0, 0.0], [0.0, 5.65, 0.0], [0.0, 0.0, 3.992]], "symbols": ["Mg", "S", "Mg", "S"], "positions_A": [[0.0, 0.0, 0.998], [0.0, 1.412, 2.994], [1.998, 2.825, 2.994], [1.998, 4.238, 0.998]]}, "structure_after_relaxing": {"cell_A": [[3.995, 0.0, 0.0], [0.0, 5.65, 0.0], [0.0, 0.0, 3.988]], "symbols": ["Mg", "S", "Mg", "S"], "positions_A": [[-0.0, -0.001, 0.997], [0.0, 1.413, 2.991], [1.998, 2.824, 2.991], [1.998, 4.238, 0.997]]}}, "superlattice_before_relaxing": {"cell_A": [[7.99, 0.0, 0.0], [0.0, 11.3, 0.0], [0.0, 0.0, 31.748]], "symbols": ["Ga", "As", "Ga", "As", "Ga", "As", "Ga", "As", "Ga", "As", "Ga", "As", "Ga", "As", "Ga", "P", "Ga", "As", "Ga", "As", "Ga", "As", "Ga", "P", "Ga", "As", "Ga", "As", "Ga", "As", "Ga", "P", "Ga", "As", "Ga", "As", "Ga", "As", "Ga", "As", "Ga", "As", "Ga", "As", "Ga", "As", "Ga", "P", "Ga", "As", "Ga", "As", "Ga", "As", "Ga", "P", "Ga", "As", "Ga", "As", "Ga", "As", "Ga", "P", "Mg", "S", "Mg", "S", "Mg", "S", "Mg", "S", "Mg", "S", "Mg", "S", "Mg", "S", "Mg", "S", "Mg", "S", "Mg", "S", "Mg", "S", "Mg", "S", "Mg", "S", "Mg", "S", "Mg", "S", "Mg", "S", "Mg", "S", "Mg", "S", "Mg", "S", "Mg", "S", "Mg", "S", "Mg", "S", "Mg", "S", "Mg", "S", "Mg", "S", "Mg", "S", "Mg", "S", "Mg", "S", "Mg", "S", "Mg", "S", "Mg", "S", "Mg", "S"], "positions_A": [[7.983, 0.008, 0.987], [7.982, 1.405, 2.986], [1.998, 2.807, 2.974], [1.998, 4.24, 0.987], [7.989, 11.222, 4.937], [7.982, 1.405, 6.887], [1.998, 2.807, 6.899], [1.998, 4.246, 4.937], [7.989, 5.668, 0.987], [7.983, 7.079, 2.984], [1.998, 8.497, 3.016], [1.998, 9.891, 0.987], [7.943, 5.612, 4.937], [7.983, 7.079, 6.889], [1.998, 8.497, 6.857], [1.998, 9.891, 4.937], [4.002, 0.008, 0.987], [4.004, 1.405, 2.986], [5.993, 2.845, 3.013], [5.993, 4.242, 0.987], [3.996, 11.222, 4.937], [4.004, 1.405, 6.887], [5.993, 2.845, 6.86], [5.993, 4.241, 4.937], [3.996, 5.668, 0.987], [4.002, 7.079, 2.984], [5.993, 8.506, 3.007], [5.993, 9.892, 0.987], [4.042, 5.612, 4.937], [4.002, 7.079, 6.889], [5.993, 8.506, 6.866], [5.993, 9.89, 4.937], [7.983, 0.008, 8.886], [7.982, 1.405, 10.885], [1.998, 2.807, 10.872], [1.998, 4.24, 8.886], [7.989, 11.222, 12.835], [7.982, 1.405, 14.786], [1.998, 2.807, 14.798], [1.998, 4.246, 12.835], [7.989, 5.668, 8.886], [7.983, 7.079, 10.883], [1.998, 8.497, 10.915], [1.998, 9.891, 8.886], [7.943, 5.612, 12.835], [7.983, 7.079, 14.788], [1.998, 8.497, 14.755], [1.998, 9.891, 12.835], [4.002, 0.008, 8.886], [4.004, 1.405, 10.885], [5.993, 2.845, 10.912], [5.993, 4.242, 8.886], [3.996, 11.222, 12.835], [4.004, 1.405, 14.786], [5.993, 2.845, 14.759], [5.993, 4.241, 12.835], [3.996, 5.668, 8.886], [4.002, 7.079, 10.883], [5.993, 8.506, 10.906], [5.993, 9.892, 8.886], [4.042, 5.612, 12.835], [4.002, 7.079, 14.788], [5.993, 8.506, 14.765], [5.993, 9.89, 12.835], [7.99, 11.299, 16.794], [7.99, 1.413, 18.788], [1.998, 2.824, 18.788], [1.998, 4.238, 16.794], [7.99, 11.299, 20.782], [7.99, 1.413, 22.775], [1.998, 2.824, 22.775], [1.998, 4.238, 20.782], [7.99, 11.299, 24.769], [7.99, 1.413, 26.763], [1.998, 2.824, 26.763], [1.998, 4.238, 24.769], [7.99, 11.299, 28.757], [7.99, 1.413, 30.751], [1.998, 2.824, 30.751], [1.998, 4.238, 28.757], [7.99, 5.649, 16.794], [7.99, 7.063, 18.788], [1.998, 8.474, 18.788], [1.998, 9.888, 16.794], [7.99, 5.649, 20.782], [7.99, 7.063, 22.775], [1.998, 8.474, 22.775], [1.998, 9.888, 20.782], [7.99, 5.649, 24.769], [7.99, 7.063, 26.763], [1.998, 8.474, 26.763], [1.998, 9.888, 24.769], [7.99, 5.649, 28.757], [7.99, 7.063, 30.751], [1.998, 8.474, 30.751], [1.998, 9.888, 28.757], [3.995, 11.299, 16.794], [3.995, 1.413, 18.788], [5.993, 2.824, 18.788], [5.993, 4.238, 16.794], [3.995, 11.299, 20.782], [3.995, 1.413, 22.775], [5.993, 2.824, 22.775], [5.993, 4.238, 20.782], [3.995, 11.299, 24.769], [3.995, 1.413, 26.763], [5.993, 2.824, 26.763], [5.993, 4.238, 24.769], [3.995, 11.299, 28.757], [3.995, 1.413, 30.751], [5.993, 2.824, 30.751], [5.993, 4.238, 28.757], [3.995, 5.649, 16.794], [3.995, 7.063, 18.788], [5.993, 8.474, 18.788], [5.993, 9.888, 16.794], [3.995, 5.649, 20.782], [3.995, 7.063, 22.775], [5.993, 8.474, 22.775], [5.993, 9.888, 20.782], [3.995, 5.649, 24.769], [3.995, 7.063, 26.763], [5.993, 8.474, 26.763], [5.993, 9.888, 24.769], [3.995, 5.649, 28.757], [3.995, 7.063, 30.751], [5.993, 8.474, 30.751], [5.993, 9.888, 28.757]]}, "superlattice_after_relaxing": {"cell_A": [[7.99, 0.0, 0.0], [0.0, 11.3, 0.0], [0.0, 0.0, 31.748]], "symbols": ["Ga", "As", "Ga", "As", "Ga", "As", "Ga", "As", "Ga", "As", "Ga", "As", "Ga", "As", "Ga", "P", "Ga", "As", "Ga", "As", "Ga", "As", "Ga", "P", "Ga", "As", "Ga", "As", "Ga", "As", "Ga", "P", "Ga", "As", "Ga", "As", "Ga", "As", "Ga", "As", "Ga", "As", "Ga", "As", "Ga", "As", "Ga", "P", "Ga", "As", "Ga", "As", "Ga", "As", "Ga", "P", "Ga", "As", "Ga", "As", "Ga", "As", "Ga", "P", "Mg", "S", "Mg", "S", "Mg", "S", "Mg", "S", "Mg", "S", "Mg", "S", "Mg", "S", "Mg", "S", "Mg", "S", "Mg", "S", "Mg", "S", "Mg", "S", "Mg", "S", "Mg", "S", "Mg", "S", "Mg", "S", "Mg", "S", "Mg", "S", "Mg", "S", "Mg", "S", "Mg", "S", "Mg", "S", "Mg", "S", "Mg", "S", "Mg", "S", "Mg", "S", "Mg", "S", "Mg", "S", "Mg", "S", "Mg", "S", "Mg", "S", "Mg", "S"], "positions_A": [[7.986, 0.063, 1.051], [7.981, 1.568, 2.97], [1.998, 2.975, 2.978], [1.998, 4.342, 0.962], [7.991, 11.379, 4.928], [7.983, 1.556, 6.885], [1.998, 2.959, 6.917], [1.998, 4.394, 4.952], [7.99, 5.722, 1.064], [7.982, 7.246, 2.975], [1.998, 8.666, 3.041], [1.998, 9.986, 0.989], [7.943, 5.762, 4.929], [7.983, 7.228, 6.885], [1.998, 8.644, 6.874], [1.998, 10.045, 4.962], [3.999, 0.063, 1.051], [4.004, 1.568, 2.97], [5.993, 3.014, 3.036], [5.993, 4.339, 0.99], [3.995, 11.379, 4.928], [4.002, 1.556, 6.885], [5.993, 2.993, 6.879], [5.993, 4.39, 4.961], [3.996, 5.722, 1.064], [4.003, 7.246, 2.975], [5.993, 8.682, 3.022], [5.993, 9.984, 0.967], [4.042, 5.762, 4.929], [4.003, 7.228, 6.885], [5.993, 8.656, 6.879], [5.993, 10.046, 4.957], [7.985, 0.156, 8.884], [7.984, 1.557, 10.879], [1.998, 2.964, 10.894], [1.998, 4.392, 8.903], [7.991, 11.397, 12.84], [7.977, 1.502, 14.831], [1.998, 2.861, 14.738], [1.998, 4.411, 12.865], [7.988, 5.816, 8.883], [7.983, 7.228, 10.878], [1.998, 8.645, 10.93], [1.998, 10.039, 8.901], [7.942, 5.784, 12.844], [7.981, 7.188, 14.828], [1.998, 8.556, 14.674], [1.998, 10.057, 12.847], [4.001, 0.156, 8.884], [4.001, 1.557, 10.879], [5.993, 2.995, 10.928], [5.993, 4.39, 8.902], [3.995, 11.397, 12.84], [4.008, 1.502, 14.831], [5.993, 2.902, 14.682], [5.993, 4.403, 12.851], [3.998, 5.816, 8.883], [4.003, 7.227, 10.878], [5.993, 8.657, 10.923], [5.993, 10.042, 8.901], [4.043, 5.784, 12.844], [4.004, 7.188, 14.828], [5.993, 8.576, 14.69], [5.993, 10.06, 12.848], [7.988, 11.19, 16.835], [7.99, 1.278, 18.837], [1.998, 2.674, 18.781], [1.998, 4.112, 16.784], [7.99, 11.153, 20.806], [7.99, 1.277, 22.786], [1.998, 2.684, 22.761], [1.998, 4.098, 20.769], [7.99, 11.158, 24.772], [7.99, 1.268, 26.768], [1.998, 2.674, 26.725], [1.998, 4.102, 24.747], [7.99, 11.14, 28.755], [7.991, 1.288, 30.745], [1.998, 2.717, 30.709], [1.998, 4.095, 28.697], [7.991, 5.547, 16.819], [7.992, 6.924, 18.83], [1.998, 8.324, 18.758], [1.998, 9.765, 16.755], [7.99, 5.505, 20.805], [7.99, 6.928, 22.786], [1.998, 8.336, 22.755], [1.998, 9.745, 20.756], [7.99, 5.51, 24.772], [7.99, 6.919, 26.768], [1.998, 8.327, 26.731], [1.998, 9.75, 24.747], [7.99, 5.49, 28.755], [7.991, 6.933, 30.748], [1.998, 8.364, 30.727], [1.998, 9.743, 28.711], [3.997, 11.19, 16.835], [3.996, 1.278, 18.837], [5.993, 2.677, 18.758], [5.993, 4.117, 16.752], [3.996, 11.153, 20.806], [3.996, 1.277, 22.786], [5.993, 2.686, 22.755], [5.993, 4.096, 20.756], [3.996, 11.158, 24.772], [3.996, 1.268, 26.768], [5.993, 2.677, 26.731], [5.993, 4.1, 24.747], [3.995, 11.14, 28.755], [3.994, 1.288, 30.745], [5.993, 2.717, 30.728], [5.993, 4.093, 28.711], [3.994, 5.547, 16.819], [3.994, 6.924, 18.83], [5.993, 8.318, 18.766], [5.993, 9.767, 16.774], [3.995, 5.505, 20.805], [3.995, 6.928, 22.786], [5.993, 8.336, 22.757], [5.993, 9.744, 20.759], [3.995, 5.51, 24.772], [3.995, 6.919, 26.768], [5.993, 8.327, 26.729], [5.993, 9.75, 24.747], [3.995, 5.49, 28.755], [3.994, 6.934, 30.748], [5.993, 8.358, 30.716], [5.993, 9.743, 28.707]]}, "run_times": ["r²SCAN+rVV10 relaxation of a strained layer in VASP, 2 runs (4 to 32 atoms): 58 to 1,449 s each on 16 vCPUs (AMD EPYC, Intel Xeon).", "r²SCAN and HSE06 levels of a strained layer in VASP, 2 runs (4 to 32 atoms): 86 to 1,465 s each on 16 vCPUs (AMD EPYC).", "r²SCAN levels of a strained layer, without and with spin–orbit coupling, in VASP, 2 runs (4 to 32 atoms): 33 to 381 s each on 16 vCPUs (AMD EPYC, Intel Xeon).", "r²SCAN relaxation of the superlattice in VASP (128 atoms): 2,994 s on 60 vCPUs (AMD EPYC)."]}